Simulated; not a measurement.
{"formula": "AlHf4S8", "space_group": "F-43m", "property": "relaxed structure and formation energy", "method": {"name": "r²SCAN", "program": "dft", "known_error": "On compounds other than oxides and halides in our tests, it missed measured formation enthalpies by 0.06 eV per atom and volumes by 1.6% on average. Its competing phases and elements may have used any of our builds. Put on one zero, their energies agreed within 0.13 meV per atom in nine of ten, but about one magnetic run in fifty ended in another state."}, "notes": ["A learned potential took the relaxation's first steps, and DFT finished it. No distortion of lower symmetry was looked for, except any that an order of spins or orbitals brings, so the crystal may be unstable against one.", "The values with spin–orbit coupling rest on a further run, with no atom moved. All the others leave it out.", "The hull is built from a list of measured and predicted phases of these elements, in the same method. Most of those were relaxed by a learned potential and then loosely by DFT, which in a few left the potential's cell as it was.", "In our tests the cohesive energies of 22 transition metals missed by 0.4 eV per atom on average, and a compound carries its elements' errors in proportion.", "The states at the Fermi level are averaged over about 0.1 eV.", "A label such as S1 counts that element's sites, in the structure's order.", "The formation energy is relative to fcc Al, hcp Hf and orthorhombic S₈.", "Our list of phases has no other structure of this formula, so none was compared."], "structure": {"cell": {"a": 10.278}, "sites": [["Al", "4a", 0, 0, 0], ["Hf", "16e", 0.3865, 0.3865, 0.3865], ["S", "16e", 0.1284, 0.1284, 0.1284], ["S", "16e", 0.6286, 0.6286, 0.6286]], "relaxed_in": "r²SCAN", "before_relaxation": {"source": "a guess, made by putting other elements into a structure that a learned potential had relaxed, and scaling its cell", "space_group": "F-43m", "cell": {"a": 10.421}, "sites": [["Al", "4a", 0, 0, 0], ["Hf", "16e", 0.3882, 0.3882, 0.3882], ["S", "16e", 0.1317, 0.1317, 0.1317], ["S", "16e", 0.6253, 0.6253, 0.6253]]}}, "values": {"formation_energy_eV_per_atom": -1.642, "energy_above_hull_meV_per_atom": 34, "cohesive_energy_eV_per_atom": 5.69, "band_gap_eV": 0.0, "states_at_fermi_level_per_eV_per_atom": 0.32, "unenhanced_sommerfeld_coefficient_mJ_per_K2_per_mol_of_atoms": 0.75, "density_g_per_cm3": 6.1, "volume_Å3_per_atom": 20.88, "magnetic_order": "none", "formation_energy_with_spin_orbit_eV_per_atom": -1.638, "band_gap_with_spin_orbit_eV": 0.0, "states_at_fermi_level_with_spin_orbit_per_eV_per_atom": 0.32, "dimensions_of_bonding": 3, "is_polar": false, "nearest_neighbours_Å": {"Al–S": 2.29, "Hf–S": 2.5}, "neighbours": {"Al": "4 S at 2.29 Å [AlS₄ tetrahedron]", "Hf": "6 S (3 at 2.50 and 3 at 2.66 Å) and 3 Hf at 3.30 Å [HfS₆ octahedron, angles 83 to 97°]", "S1": "1 Al at 2.29 Å and 3 Hf at 2.66 Å", "S2": "3 Hf at 2.50 Å"}, "lowest_mixture_of_other_formulas": [{"formula": "Hf5S8", "space_group": "R-3m", "share_of_atoms": 0.75, "formation_energy_eV_per_atom": -1.776, "structure_is_by_analogy": true}, {"formula": "Al2S3", "space_group": "I4_1/amd", "share_of_atoms": 0.192, "formation_energy_eV_per_atom": -1.244, "structure_is_from": "the Materials Project"}, {"formula": "HfS2", "space_group": "P-3m1", "share_of_atoms": 0.058, "formation_energy_eV_per_atom": -1.804, "structure_is_from": "the Materials Project"}], "energy_above_that_mixture_meV_per_atom": 34}, "notes_on_the_results": {"notes": ["Through its 4 S, Al shares corners with 12 Hf. Through its 6 S, Hf shares edges with 6 Hf, and corners with 3 Al.", "No lower state came from starting with parallel or opposed spins."]}, "run_times": {"relaxation_and_ground_state": ["The learned potential PET-MAD, first guess at the structure, which DFT may not use (13 atoms): 12 s on 4 vCPUs (AMD EPYC).", "r²SCAN single point, 8 runs (13 atoms): from 9 s (128 k-points, light settings) to 29 s (5×5×5 k-mesh, spin-polarised, light settings) on 4 vCPUs (AMD EPYC), summing to 2.1 min.", "r²SCAN single point, 3 runs (26 atoms, 64 k-points, spin-polarised, light settings): 13 to 18 s each on 16 vCPUs (AMD EPYC), summing to 45 s.", "r²SCAN relaxation (13 atoms, 5×5×5 k-mesh, 5 steps): 16 s on 4 vCPUs (AMD EPYC).", "r²SCAN single point with band energies (13 atoms, 6×6×6 k-mesh, bands at 47 k-points): 30 s on 4 vCPUs (AMD EPYC).", "r²SCAN single point with density of states (13 atoms, 4×4×4 k-mesh, 8×8×8 k-mesh for the density of states): 19 s on 4 vCPUs (AMD EPYC).", "r²SCAN+SOC single point with density of states (13 atoms, 4×4×4 k-mesh, 8×8×8 k-mesh for the density of states): 15 s on 16 vCPUs (AMD EPYC).", "Together these used 29 vCPU-minutes."]}}